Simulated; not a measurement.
{"material": "amorphous Zr₀.₉La₀.₁O₁.₉₅ on 4H-SiC", "family": "amorphous insulators on GaN and silicon carbide", "design": {"channel": "4H-SiC", "host": "Zr", "guest": "La", "share": 0.1, "nitrogen": 0}, "what": "one periodic stack of amorphous Zr₀.₉La₀.₁O₁.₉₅ and 4H-SiC(0001), with two interfaces", "formula": "La4Zr31C120H24O80Si120", "method": "Quenched from the melt with the learned potential PET-MAD, and partly relaxed in r²SCAN with the channel's inner planes held. The barriers use this stack's line-up, HSE06 edges for the channel, and dielectric-dependent PBE0 edges for the vibrating glass. The channel is two mirrored halves, whose backs are capped with hydrogen and face each other across a gap.", "check_against_measurements": {"summary": "Barriers for holes were compared with 18 photoemission values from three groups, mostly of simple oxides on GaN. A change of insulator within one group's values was 0.63 eV off, against 1.03 eV for predicting no change, but among the metal oxides alone it was hardly better than predicting no change. Barriers for electrons failed the same check (1.6 eV off, no better than no change), and oxynitrides, the interface's own dipole and the other properties are unchecked.", "properties": {"barrier for holes": {"bar": "missed, with an error in a change of 0.63 eV, where 0.5 was allowed and predicting no change gives 1.03", "least_change_taken_as_resolved": "0.65 eV"}}, "failed": {"barrier for electrons": "an error in a change of 1.63 eV, against a bar of 0.50 and 1.60 for predicting no change"}}, "known_limit": "Against 12 measured cases on GaN and SiC, ten of this method's conduction edges were within about 0.8 eV, as often high as low. MgO's was about 3 eV too low, and that of an oxide of Al and Ti 1.5 eV too high. So a change in the barrier for electrons between insulators was no better than predicting none.", "caveats": ["By our own rule, a cell is partly crystallised if its cations' strongest Bragg peak is over half a perfect crystal's. Glassy ones have 0.15 to 0.4 of it, and some lie between.", "The hybrid's gaps of these glasses can miss those of real films by about 2 eV either way. Silica's is 9.9 eV against a measured 8.9 (Afanas'ev and Stesmans, 2000), and MgO's barriers on GaN are 2.3 eV for holes and 0.1 for electrons, against a measured 1.2 and 2.8 (Supardan and colleagues, 2019)."], "quench_ps": 13.8, "partly_crystallised": false, "strongest_bragg_peak_of_the_cations": 0.258, "barriers_ev": {"electrons": 0.244, "holes": 2.181}, "r2scan_gap_at_one_k_point_ev": 2.514, "largest_force_left_ev_angstrom": 0.411, "structure_from_learned_potential": {"lattice_angstrom": [[9.228, 5.328, 0.0], [-9.228, 5.328, 0.0], [0.0, 0.0, 44.902]], "sites_fractional": [["Si", 0.0007, 0.5022, 0.6106], ["Si", 0.1671, 0.8365, 0.6109], ["Si", 0.003, 0.0056, 0.6114], ["Si", 0.1673, 0.3372, 0.6109], ["Si", 0.3325, 0.6694, 0.6102], ["Si", 0.3346, 0.1711, 0.6106], ["Si", 0.5041, 0.5034, 0.6101], ["Si", 0.6688, 0.8358, 0.6093], ["Si", 0.5015, 0.0027, 0.6103], ["Si", 0.6683, 0.3347, 0.6109], ["Si", 0.8354, 0.6723, 0.6108], ["Si", 0.8343, 0.169, 0.6104], ["C", 0.1668, 0.67, 0.5965], ["C", 0.3342, 0.0028, 0.5971], ["C", 0.1682, 0.1705, 0.5968], ["C", 0.3349, 0.5034, 0.5971], ["C", 0.5, 0.8355, 0.5964], ["C", 0.5017, 0.3347, 0.5965], ["C", 0.6691, 0.6696, 0.5959], ["C", 0.8365, 0.0033, 0.5967], ["C", 0.6672, 0.1683, 0.5964], ["C", 0.8338, 0.5029, 0.5973], ["C", 0.0026, 0.8384, 0.5969], ["C", 0.0008, 0.3359, 0.5966], ["Si", 0.1666, 0.6673, 0.5544], ["Si", 0.3333, 0.0004, 0.5545], ["Si", 0.1667, 0.1671, 0.5545], ["Si", 0.3335, 0.5006, 0.5546], ["Si", 0.4997, 0.8336, 0.5542], ["Si", 0.5003, 0.3333, 0.5544], ["Si", 0.6672, 0.667, 0.5541], ["Si", 0.8342, 0.0006, 0.5544], ["Si", 0.6666, 0.1669, 0.5543], ["Si", 0.8332, 0.5004, 0.5547], ["Si", 0.0005, 0.8344, 0.5546], ["Si", 0.0001, 0.3337, 0.5544], ["C", 0.1667, 0.5, 0.5403], ["C", 0.3333, 0.8333, 0.5403], ["C", 0.1667, 1.0, 0.5403], ["C", 0.3333, 0.3333, 0.5403], ["C", 0.5, 0.6667, 0.5403], ["C", 0.5, 0.1667, 0.5403], ["C", 0.6667, 0.5, 0.5403], ["C", 0.8333, 0.8333, 0.5403], ["C", 0.6667, 1.0, 0.5403], ["C", 0.8333, 0.3333, 0.5403], ["C", 0.0, 0.6667, 0.5403], ["C", 0.0, 0.1667, 0.5403], ["Si", 0.1667, 0.5, 0.4982], ["Si", 0.3333, 0.8333, 0.4982], ["Si", 0.1667, 1.0, 0.4982], ["Si", 0.3333, 0.3333, 0.4982], ["Si", 0.5, 0.6667, 0.4982], ["Si", 0.5, 0.1667, 0.4982], ["Si", 0.6667, 0.5, 0.4982], ["Si", 0.8333, 0.8333, 0.4982], ["Si", 0.6667, 1.0, 0.4982], ["Si", 0.8333, 0.3333, 0.4982], ["Si", 0.0, 0.6667, 0.4982], ["Si", 0.0, 0.1667, 0.4982], ["C", 0.1667, 0.6667, 0.4841], ["C", 0.3333, 0.0, 0.4841], ["C", 0.1667, 0.1667, 0.4841], ["C", 0.3333, 0.5, 0.4841], ["C", 0.5, 0.8333, 0.4841], ["C", 0.5, 0.3333, 0.4841], ["C", 0.6667, 0.6667, 0.4841], ["C", 0.8333, 0.0, 0.4841], ["C", 0.6667, 0.1667, 0.4841], ["C", 0.8333, 0.5, 0.4841], ["C", 0.0, 0.8333, 0.4841], ["C", 0.0, 0.3333, 0.4841], ["Si", 0.1667, 0.6667, 0.4421], ["Si", 0.3333, 0.0, 0.4421], ["Si", 0.1667, 0.1667, 0.4421], ["Si", 0.3333, 0.5, 0.4421], ["Si", 0.5, 0.8333, 0.4421], ["Si", 0.5, 0.3333, 0.4421], ["Si", 0.6667, 0.6667, 0.4421], ["Si", 0.8333, 0.0, 0.4421], ["Si", 0.6667, 0.1667, 0.4421], ["Si", 0.8333, 0.5, 0.4421], ["Si", 0.0, 0.8333, 0.4421], ["Si", 0.0, 0.3333, 0.4421], ["C", 1.0, 0.5, 0.4282], ["C", 0.1667, 0.8333, 0.4282], ["C", 0.0, 0.0, 0.4282], ["C", 0.1667, 0.3333, 0.4282], ["C", 0.3333, 0.6667, 0.4282], ["C", 0.3333, 0.1667, 0.4282], ["C", 0.5, 0.5, 0.4282], ["C", 0.6667, 0.8333, 0.4282], ["C", 0.5, 1.0, 0.4282], ["C", 0.6667, 0.3333, 0.4282], ["C", 0.8333, 0.6667, 0.4282], ["C", 0.8333, 0.1667, 0.4282], ["Si", 1.0, 0.5, 0.386], ["Si", 0.1667, 0.8333, 0.386], ["Si", 0.0, 0.0, 0.386], ["Si", 0.1667, 0.3333, 0.386], ["Si", 0.3333, 0.6667, 0.386], ["Si", 0.3333, 0.1667, 0.386], ["Si", 0.5, 0.5, 0.386], ["Si", 0.6667, 0.8333, 0.386], ["Si", 0.5, 1.0, 0.386], ["Si", 0.6667, 0.3333, 0.386], ["Si", 0.8333, 0.6667, 0.386], ["Si", 0.8333, 0.1667, 0.386], ["C", 0.1667, 0.6667, 0.372], ["C", 0.3333, 0.0, 0.372], ["C", 0.1667, 0.1667, 0.372], ["C", 0.3333, 0.5, 0.372], ["C", 0.5, 0.8333, 0.372], ["C", 0.5, 0.3333, 0.372], ["C", 0.6667, 0.6667, 0.372], ["C", 0.8333, 0.0, 0.372], ["C", 0.6667, 0.1667, 0.372], ["C", 0.8333, 0.5, 0.372], ["C", 0.0, 0.8333, 0.372], ["C", 0.0, 0.3333, 0.372], ["H", 0.1667, 0.6667, 0.3481], ["H", 0.3333, 0.0, 0.3481], ["H", 0.1667, 0.1667, 0.3481], ["H", 0.3333, 0.5, 0.3481], ["H", 0.5, 0.8333, 0.3481], ["H", 0.5, 0.3333, 0.3481], ["H", 0.6667, 0.6667, 0.3481], ["H", 0.8333, 0.0, 0.3481], ["H", 0.6667, 0.1667, 0.3481], ["H", 0.8333, 0.5, 0.3481], ["H", 0.0, 0.8333, 0.3481], ["H", 0.0, 0.3333, 0.3481], ["Si", 0.0017, 0.503, 0.0004], ["Si", 0.168, 0.8341, 0.0007], ["Si", 0.9972, 0.9986, 0.9991], ["Si", 0.1669, 0.3338, 0.9995], ["Si", 0.333, 0.6691, 0.0005], ["Si", 0.3331, 0.1695, 0.9987], ["Si", 0.5008, 0.5021, 0.9992], ["Si", 0.6641, 0.8364, 0.0009], ["Si", 0.5013, 0.0062, 0.9984], ["Si", 0.668, 0.338, 0.9989], ["Si", 0.8361, 0.6701, 0.9999], ["Si", 0.8345, 0.1642, 0.9997], ["C", 0.1669, 0.667, 0.0146], ["C", 0.3351, 0.0043, 0.0133], ["C", 0.1653, 0.1668, 0.0129], ["C", 0.3337, 0.5004, 0.0132], ["C", 0.4986, 0.8378, 0.0139], ["C", 0.5006, 0.3356, 0.0132], ["C", 0.6665, 0.6684, 0.0133], ["C", 0.8327, 0.9997, 0.0144], ["C", 0.6695, 0.1708, 0.0127], ["C", 0.8339, 0.5022, 0.0135], ["C", 0.0005, 0.8352, 0.014], ["C", 0.0005, 0.3335, 0.0134], ["Si", 0.1667, 0.6666, 0.0563], ["Si", 0.334, 0.0011, 0.0556], ["Si", 0.1664, 0.1665, 0.0556], ["Si", 0.3334, 0.4997, 0.0558], ["Si", 0.4996, 0.8346, 0.056], ["Si", 0.5001, 0.3336, 0.0557], ["Si", 0.6665, 0.6667, 0.0559], ["Si", 0.8333, 0.0, 0.0562], ["Si", 0.6671, 0.1674, 0.0555], ["Si", 0.8333, 0.5002, 0.0559], ["Si", 0.9999, 0.8338, 0.056], ["Si", 0.0001, 0.3331, 0.0558], ["C", 0.1667, 0.5, 0.07], ["C", 0.3333, 0.8333, 0.07], ["C", 0.1667, 1.0, 0.07], ["C", 0.3333, 0.3333, 0.07], ["C", 0.5, 0.6667, 0.07], ["C", 0.5, 0.1667, 0.07], ["C", 0.6667, 0.5, 0.07], ["C", 0.8333, 0.8333, 0.07], ["C", 0.6667, 1.0, 0.07], ["C", 0.8333, 0.3333, 0.07], ["C", 0.0, 0.6667, 0.07], ["C", 0.0, 0.1667, 0.07], ["Si", 0.1667, 0.5, 0.1121], ["Si", 0.3333, 0.8333, 0.1121], ["Si", 0.1667, 1.0, 0.1121], ["Si", 0.3333, 0.3333, 0.1121], ["Si", 0.5, 0.6667, 0.1121], ["Si", 0.5, 0.1667, 0.1121], ["Si", 0.6667, 0.5, 0.1121], ["Si", 0.8333, 0.8333, 0.1121], ["Si", 0.6667, 1.0, 0.1121], ["Si", 0.8333, 0.3333, 0.1121], ["Si", 0.0, 0.6667, 0.1121], ["Si", 0.0, 0.1667, 0.1121], ["C", 0.1667, 0.6667, 0.1262], ["C", 0.3333, 0.0, 0.1262], ["C", 0.1667, 0.1667, 0.1262], ["C", 0.3333, 0.5, 0.1262], ["C", 0.5, 0.8333, 0.1262], ["C", 0.5, 0.3333, 0.1262], ["C", 0.6667, 0.6667, 0.1262], ["C", 0.8333, 0.0, 0.1262], ["C", 0.6667, 0.1667, 0.1262], ["C", 0.8333, 0.5, 0.1262], ["C", 0.0, 0.8333, 0.1262], ["C", 0.0, 0.3333, 0.1262], ["Si", 0.1667, 0.6667, 0.1682], ["Si", 0.3333, 0.0, 0.1682], ["Si", 0.1667, 0.1667, 0.1682], ["Si", 0.3333, 0.5, 0.1682], ["Si", 0.5, 0.8333, 0.1682], ["Si", 0.5, 0.3333, 0.1682], ["Si", 0.6667, 0.6667, 0.1682], ["Si", 0.8333, 0.0, 0.1682], ["Si", 0.6667, 0.1667, 0.1682], ["Si", 0.8333, 0.5, 0.1682], ["Si", 0.0, 0.8333, 0.1682], ["Si", 0.0, 0.3333, 0.1682], ["C", 1.0, 0.5, 0.1821], ["C", 0.1667, 0.8333, 0.1821], ["C", 0.0, 0.0, 0.1821], ["C", 0.1667, 0.3333, 0.1821], ["C", 0.3333, 0.6667, 0.1821], ["C", 0.3333, 0.1667, 0.1821], ["C", 0.5, 0.5, 0.1821], ["C", 0.6667, 0.8333, 0.1821], ["C", 0.5, 1.0, 0.1821], ["C", 0.6667, 0.3333, 0.1821], ["C", 0.8333, 0.6667, 0.1821], ["C", 0.8333, 0.1667, 0.1821], ["Si", 1.0, 0.5, 0.2243], ["Si", 0.1667, 0.8333, 0.2243], ["Si", 0.0, 0.0, 0.2243], ["Si", 0.1667, 0.3333, 0.2243], ["Si", 0.3333, 0.6667, 0.2243], ["Si", 0.3333, 0.1667, 0.2243], ["Si", 0.5, 0.5, 0.2243], ["Si", 0.6667, 0.8333, 0.2243], ["Si", 0.5, 1.0, 0.2243], ["Si", 0.6667, 0.3333, 0.2243], ["Si", 0.8333, 0.6667, 0.2243], ["Si", 0.8333, 0.1667, 0.2243], ["C", 0.1667, 0.6667, 0.2383], ["C", 0.3333, 0.0, 0.2383], ["C", 0.1667, 0.1667, 0.2383], ["C", 0.3333, 0.5, 0.2383], ["C", 0.5, 0.8333, 0.2383], ["C", 0.5, 0.3333, 0.2383], ["C", 0.6667, 0.6667, 0.2383], ["C", 0.8333, 0.0, 0.2383], ["C", 0.6667, 0.1667, 0.2383], ["C", 0.8333, 0.5, 0.2383], ["C", 0.0, 0.8333, 0.2383], ["C", 0.0, 0.3333, 0.2383], ["H", 0.1667, 0.6667, 0.2622], ["H", 0.3333, 0.0, 0.2622], ["H", 0.1667, 0.1667, 0.2622], ["H", 0.3333, 0.5, 0.2622], ["H", 0.5, 0.8333, 0.2622], ["H", 0.5, 0.3333, 0.2622], ["H", 0.6667, 0.6667, 0.2622], ["H", 0.8333, 0.0, 0.2622], ["H", 0.6667, 0.1667, 0.2622], ["H", 0.8333, 0.5, 0.2622], ["H", 0.0, 0.8333, 0.2622], ["H", 0.0, 0.3333, 0.2622], ["O", 0.268, 0.4882, 0.8416], ["O", 0.6542, 0.9915, 0.6996], ["O", 0.9589, 0.5173, 0.7541], ["Zr", 0.3675, 0.6708, 0.813], ["La", 0.6045, 0.6331, 0.8622], ["Zr", 0.8484, 0.2463, 0.8725], ["O", 0.8662, 0.3218, 0.7068], ["O", 0.722, 0.0762, 0.8455], ["Zr", 0.9802, 0.3221, 0.7421], ["O", 0.012, 0.5097, 0.6468], ["O", 0.3445, 0.2729, 0.7928], ["O", 0.487, 0.3848, 0.8461], ["Zr", 0.8657, 0.4585, 0.7986], ["Zr", 0.5233, 0.9605, 0.8731], ["O", 0.0015, 0.2061, 0.8444], ["O", 0.3404, 0.6708, 0.9643], ["O", 0.499, 0.001, 0.6477], ["Zr", 0.7113, 0.9033, 0.7383], ["O", 0.5074, 0.7885, 0.8501], ["O", 0.333, 0.1848, 0.9621], ["O", 0.0706, 0.8506, 0.8623], ["O", 0.0636, 0.184, 0.7886], ["O", 0.104, 0.2473, 0.7204], ["O", 0.658, 0.8437, 0.9644], ["Zr", 0.0145, 0.0359, 0.8696], ["O", 0.0228, 0.7023, 0.6997], ["O", 0.9063, 0.3022, 0.7887], ["La", 0.1563, 0.8726, 0.9195], ["Zr", 0.1489, 0.635, 0.678], ["Zr", 0.8632, 0.6268, 0.735], ["O", 0.3972, 0.0383, 0.9021], ["O", 0.0122, 0.0132, 0.6489], ["O", 0.8344, 0.828, 0.7124], ["O", 0.518, 0.5007, 0.6458], ["O", 0.1659, 0.3335, 0.9614], ["O", 0.8466, 0.1567, 0.9627], ["Zr", 0.5843, 0.1776, 0.9285], ["Zr", 0.7157, 0.1916, 0.6796], ["Zr", 0.3417, 0.0157, 0.6775], ["O", 0.8271, 0.171, 0.6465], ["O", 0.6593, 0.7146, 0.9172], ["O", 0.9813, 0.9906, 0.9627], ["Zr", 0.9028, 0.7924, 0.8006], ["O", 0.1881, 0.5469, 0.7141], ["La", 0.1775, 0.094, 0.7561], ["O", 0.5243, 0.6143, 0.8099], ["O", 0.7726, 0.5658, 0.8925], ["O", 0.1182, 0.9525, 0.8014], ["O", 0.8323, 0.6643, 0.9632], ["O", 0.3611, 0.7759, 0.902], ["O", 0.2159, 0.1384, 0.8476], ["O", 0.7686, 0.5844, 0.7767], ["Zr", 0.4162, 0.2096, 0.8714], ["O", 0.3648, 0.3481, 0.6986], ["O", 0.8086, 0.8913, 0.7777], ["O", 0.345, 0.8453, 0.7973], ["Zr", 0.5156, 0.8144, 0.6746], ["O", 0.6628, 0.8356, 0.6454], ["O", 0.2316, 0.1778, 0.9012], ["O", 0.8438, 0.1114, 0.7458], ["O", 0.0195, 0.8128, 0.7546], ["O", 0.9132, 0.1154, 0.9002], ["Zr", 0.2056, 0.2889, 0.8222], ["O", 0.8794, 0.9273, 0.834], ["Zr", 0.8264, 0.9514, 0.9314], ["O", 0.2583, 0.5573, 0.7747], ["Zr", 0.3229, 0.3265, 0.9325], ["Zr", 0.4822, 0.7361, 0.9316], ["O", 0.3733, 0.04, 0.758], ["O", 0.6222, 0.196, 0.8787], ["O", 0.227, 0.7037, 0.8457], ["O", 0.3336, 0.1715, 0.6479], ["Zr", 0.8457, 0.0797, 0.8051], ["Zr", 0.9598, 0.8386, 0.678], ["O", 0.3314, 0.835, 0.6961], ["O", 0.4982, 0.7727, 0.7506], ["O", 0.8461, 0.693, 0.647], ["O", 0.1674, 0.0211, 0.697], ["Zr", 0.2086, 0.8749, 0.8286], ["O", 0.5013, 0.502, 0.9615], ["O", 0.6461, 0.0256, 0.7865], ["O", 0.4167, 0.0472, 0.8387], ["O", 0.6405, 0.3107, 0.7973], ["O", 0.5204, 0.1849, 0.6941], ["O", 0.169, 0.828, 0.9653], ["O", 0.0031, 0.4966, 0.9639], ["O", 0.5123, 0.0278, 0.9619], ["Zr", 0.9852, 0.3407, 0.9383], ["O", 0.3701, 0.5315, 0.9083], ["O", 0.1691, 0.8408, 0.6485], ["O", 0.8962, 0.4257, 0.8457], ["O", 0.4934, 0.4799, 0.7537], ["O", 0.8021, 0.2937, 0.9167], ["Zr", 0.5054, 0.0839, 0.7924], ["O", 0.5149, 0.6694, 0.7002], ["Zr", 0.6878, 0.5431, 0.9332], ["Zr", 0.5519, 0.3954, 0.6787], ["Zr", 0.3876, 0.564, 0.7357], ["O", 0.3272, 0.6773, 0.6475], ["O", 0.6642, 0.3484, 0.9616], ["Zr", 0.2254, 0.582, 0.8814], ["O", 0.7089, 0.5147, 0.7053], ["O", 0.0696, 0.6339, 0.8966], ["O", 0.1657, 0.3339, 0.6473], ["O", 0.6293, 0.959, 0.9112], ["O", 0.5138, 0.3371, 0.9131], ["O", 0.019, 0.6739, 0.8111], ["O", 0.668, 0.3277, 0.6479], ["La", 0.2274, 0.7656, 0.7511], ["Zr", 0.5473, 0.45, 0.7943], ["O", 0.9424, 0.8948, 0.905], ["Zr", 0.9348, 0.6212, 0.8636], ["Zr", 0.1749, 0.2182, 0.681], ["O", 0.782, 0.6291, 0.8332], ["O", 0.0693, 0.3867, 0.8968]]}, "structure_after_r2scan": {"lattice_angstrom": [[9.228, 5.328, 0.0], [-9.228, 5.328, 0.0], [0.0, 0.0, 44.902]], "sites_fractional": [["Si", 0.9988, 0.4969, 0.6102], ["Si", 0.1655, 0.8311, 0.611], ["Si", 0.001, 0.9999, 0.6122], ["Si", 0.1654, 0.3314, 0.6112], ["Si", 0.3318, 0.6645, 0.6101], ["Si", 0.3335, 0.1673, 0.6111], ["Si", 0.5035, 0.4997, 0.6103], ["Si", 0.6666, 0.8308, 0.61], ["Si", 0.5008, 0.9975, 0.6108], ["Si", 0.6676, 0.3297, 0.6108], ["Si", 0.8336, 0.6674, 0.6108], ["Si", 0.8324, 0.1641, 0.6108], ["C", 0.1659, 0.6656, 0.5966], ["C", 0.3334, 0.9992, 0.5977], ["C", 0.1667, 0.1656, 0.5972], ["C", 0.3336, 0.4985, 0.5973], ["C", 0.4991, 0.8314, 0.5965], ["C", 0.5007, 0.331, 0.5968], ["C", 0.6678, 0.6661, 0.596], ["C", 0.8347, 0.9986, 0.5973], ["C", 0.6661, 0.1637, 0.5965], ["C", 0.8325, 0.4989, 0.5972], ["C", 0.0012, 0.834, 0.5971], ["C", 0.9994, 0.331, 0.5967], ["Si", 0.1665, 0.6666, 0.5543], ["Si", 0.3333, 0.9999, 0.5547], ["Si", 0.1664, 0.1662, 0.5547], ["Si", 0.3332, 0.4996, 0.5547], ["Si", 0.4997, 0.833, 0.5543], ["Si", 0.5, 0.3327, 0.5545], ["Si", 0.667, 0.6666, 0.5543], ["Si", 0.834, 0.9997, 0.5547], ["Si", 0.6663, 0.166, 0.5544], ["Si", 0.8328, 0.4997, 0.5547], ["Si", 0.0002, 0.8337, 0.5547], ["Si", 0.9998, 0.3327, 0.5545], ["C", 0.1667, 0.5, 0.5403], ["C", 0.3333, 0.8333, 0.5403], ["C", 0.1667, 1.0, 0.5403], ["C", 0.3333, 0.3333, 0.5403], ["C", 0.5, 0.6667, 0.5403], ["C", 0.5, 0.1667, 0.5403], ["C", 0.6667, 0.5, 0.5403], ["C", 0.8333, 0.8333, 0.5403], ["C", 0.6667, 1.0, 0.5403], ["C", 0.8333, 0.3333, 0.5403], ["C", 0.0, 0.6667, 0.5403], ["C", 0.0, 0.1667, 0.5403], ["Si", 0.1667, 0.5, 0.4982], ["Si", 0.3333, 0.8333, 0.4982], ["Si", 0.1667, 1.0, 0.4982], ["Si", 0.3333, 0.3333, 0.4982], ["Si", 0.5, 0.6667, 0.4982], ["Si", 0.5, 0.1667, 0.4982], ["Si", 0.6667, 0.5, 0.4982], ["Si", 0.8333, 0.8333, 0.4982], ["Si", 0.6667, 1.0, 0.4982], ["Si", 0.8333, 0.3333, 0.4982], ["Si", 0.0, 0.6667, 0.4982], ["Si", 0.0, 0.1667, 0.4982], ["C", 0.1667, 0.6667, 0.4841], ["C", 0.3333, 0.0, 0.4841], ["C", 0.1667, 0.1667, 0.4841], ["C", 0.3333, 0.5, 0.4841], ["C", 0.5, 0.8333, 0.4841], ["C", 0.5, 0.3333, 0.4841], ["C", 0.6667, 0.6667, 0.4841], ["C", 0.8333, 0.0, 0.4841], ["C", 0.6667, 0.1667, 0.4841], ["C", 0.8333, 0.5, 0.4841], ["C", 0.0, 0.8333, 0.4841], ["C", 0.0, 0.3333, 0.4841], ["Si", 0.1667, 0.6667, 0.4421], ["Si", 0.3333, 0.0, 0.4421], ["Si", 0.1667, 0.1667, 0.4421], ["Si", 0.3333, 0.5, 0.4421], ["Si", 0.5, 0.8333, 0.4421], ["Si", 0.5, 0.3333, 0.4421], ["Si", 0.6667, 0.6667, 0.4421], ["Si", 0.8333, 0.0, 0.4421], ["Si", 0.6667, 0.1667, 0.4421], ["Si", 0.8333, 0.5, 0.4421], ["Si", 0.0, 0.8333, 0.4421], ["Si", 0.0, 0.3333, 0.4421], ["C", 1.0, 0.5, 0.4282], ["C", 0.1667, 0.8333, 0.4282], ["C", 0.0, 0.0, 0.4282], ["C", 0.1667, 0.3333, 0.4282], ["C", 0.3333, 0.6667, 0.4282], ["C", 0.3333, 0.1667, 0.4282], ["C", 0.5, 0.5, 0.4282], ["C", 0.6667, 0.8333, 0.4282], ["C", 0.5, 1.0, 0.4282], ["C", 0.6667, 0.3333, 0.4282], ["C", 0.8333, 0.6667, 0.4282], ["C", 0.8333, 0.1667, 0.4282], ["Si", 1.0, 0.5, 0.386], ["Si", 0.1667, 0.8333, 0.386], ["Si", 0.0, 0.0, 0.386], ["Si", 0.1667, 0.3333, 0.386], ["Si", 0.3333, 0.6667, 0.386], ["Si", 0.3333, 0.1667, 0.386], ["Si", 0.5, 0.5, 0.386], ["Si", 0.6667, 0.8333, 0.386], ["Si", 0.5, 1.0, 0.386], ["Si", 0.6667, 0.3333, 0.386], ["Si", 0.8333, 0.6667, 0.386], ["Si", 0.8333, 0.1667, 0.386], ["C", 0.1667, 0.6667, 0.372], ["C", 0.3333, 0.0, 0.372], ["C", 0.1667, 0.1667, 0.372], ["C", 0.3333, 0.5, 0.372], ["C", 0.5, 0.8333, 0.372], ["C", 0.5, 0.3333, 0.372], ["C", 0.6667, 0.6667, 0.372], ["C", 0.8333, 0.0, 0.372], ["C", 0.6667, 0.1667, 0.372], ["C", 0.8333, 0.5, 0.372], ["C", 0.0, 0.8333, 0.372], ["C", 0.0, 0.3333, 0.372], ["H", 0.1667, 0.6667, 0.3481], ["H", 0.3333, 0.0, 0.3481], ["H", 0.1667, 0.1667, 0.3481], ["H", 0.3333, 0.5, 0.3481], ["H", 0.5, 0.8333, 0.3481], ["H", 0.5, 0.3333, 0.3481], ["H", 0.6667, 0.6667, 0.3481], ["H", 0.8333, 0.0, 0.3481], ["H", 0.6667, 0.1667, 0.3481], ["H", 0.8333, 0.5, 0.3481], ["H", 0.0, 0.8333, 0.3481], ["H", 0.0, 0.3333, 0.3481], ["Si", 0.0018, 0.5031, 0.9997], ["Si", 0.168, 0.837, 0.0009], ["Si", 0.9958, 0.9988, 0.9994], ["Si", 0.1641, 0.333, 0.9996], ["Si", 0.333, 0.6683, 0.0], ["Si", 0.3309, 0.1698, 0.9987], ["Si", 0.4986, 0.5005, 0.9987], ["Si", 0.6642, 0.8348, 0.0003], ["Si", 0.5005, 0.0045, 0.9986], ["Si", 0.6673, 0.3336, 0.9987], ["Si", 0.8339, 0.667, 0.9999], ["Si", 0.835, 0.1674, 0.9992], ["C", 0.1672, 0.6683, 0.014], ["C", 0.3352, 0.0051, 0.0134], ["C", 0.1635, 0.1663, 0.0133], ["C", 0.3327, 0.4998, 0.0131], ["C", 0.4987, 0.8363, 0.0135], ["C", 0.501, 0.3354, 0.0127], ["C", 0.6654, 0.667, 0.0131], ["C", 0.8311, 0.0003, 0.0139], ["C", 0.6683, 0.1688, 0.0129], ["C", 0.8332, 0.5, 0.0133], ["C", 0.9985, 0.8339, 0.0138], ["C", 0.0, 0.3351, 0.0136], ["Si", 0.1667, 0.6666, 0.056], ["Si", 0.3341, 0.0014, 0.0556], ["Si", 0.1658, 0.1663, 0.0556], ["Si", 0.3332, 0.4996, 0.0557], ["Si", 0.4997, 0.8343, 0.0558], ["Si", 0.5003, 0.3336, 0.0554], ["Si", 0.6662, 0.6663, 0.0557], ["Si", 0.8328, 0.0001, 0.0559], ["Si", 0.6669, 0.1671, 0.0555], ["Si", 0.8331, 0.4996, 0.0557], ["Si", 0.9993, 0.8334, 0.0559], ["Si", 1.0, 0.3335, 0.0558], ["C", 0.1667, 0.5, 0.07], ["C", 0.3333, 0.8333, 0.07], ["C", 0.1667, 1.0, 0.07], ["C", 0.3333, 0.3333, 0.07], ["C", 0.5, 0.6667, 0.07], ["C", 0.5, 0.1667, 0.07], ["C", 0.6667, 0.5, 0.07], ["C", 0.8333, 0.8333, 0.07], ["C", 0.6667, 1.0, 0.07], ["C", 0.8333, 0.3333, 0.07], ["C", 0.0, 0.6667, 0.07], ["C", 0.0, 0.1667, 0.07], ["Si", 0.1667, 0.5, 0.1121], ["Si", 0.3333, 0.8333, 0.1121], ["Si", 0.1667, 1.0, 0.1121], ["Si", 0.3333, 0.3333, 0.1121], ["Si", 0.5, 0.6667, 0.1121], ["Si", 0.5, 0.1667, 0.1121], ["Si", 0.6667, 0.5, 0.1121], ["Si", 0.8333, 0.8333, 0.1121], ["Si", 0.6667, 1.0, 0.1121], ["Si", 0.8333, 0.3333, 0.1121], ["Si", 0.0, 0.6667, 0.1121], ["Si", 0.0, 0.1667, 0.1121], ["C", 0.1667, 0.6667, 0.1262], ["C", 0.3333, 0.0, 0.1262], ["C", 0.1667, 0.1667, 0.1262], ["C", 0.3333, 0.5, 0.1262], ["C", 0.5, 0.8333, 0.1262], ["C", 0.5, 0.3333, 0.1262], ["C", 0.6667, 0.6667, 0.1262], ["C", 0.8333, 0.0, 0.1262], ["C", 0.6667, 0.1667, 0.1262], ["C", 0.8333, 0.5, 0.1262], ["C", 0.0, 0.8333, 0.1262], ["C", 0.0, 0.3333, 0.1262], ["Si", 0.1667, 0.6667, 0.1682], ["Si", 0.3333, 0.0, 0.1682], ["Si", 0.1667, 0.1667, 0.1682], ["Si", 0.3333, 0.5, 0.1682], ["Si", 0.5, 0.8333, 0.1682], ["Si", 0.5, 0.3333, 0.1682], ["Si", 0.6667, 0.6667, 0.1682], ["Si", 0.8333, 0.0, 0.1682], ["Si", 0.6667, 0.1667, 0.1682], ["Si", 0.8333, 0.5, 0.1682], ["Si", 0.0, 0.8333, 0.1682], ["Si", 0.0, 0.3333, 0.1682], ["C", 1.0, 0.5, 0.1821], ["C", 0.1667, 0.8333, 0.1821], ["C", 0.0, 0.0, 0.1821], ["C", 0.1667, 0.3333, 0.1821], ["C", 0.3333, 0.6667, 0.1821], ["C", 0.3333, 0.1667, 0.1821], ["C", 0.5, 0.5, 0.1821], ["C", 0.6667, 0.8333, 0.1821], ["C", 0.5, 1.0, 0.1821], ["C", 0.6667, 0.3333, 0.1821], ["C", 0.8333, 0.6667, 0.1821], ["C", 0.8333, 0.1667, 0.1821], ["Si", 1.0, 0.5, 0.2243], ["Si", 0.1667, 0.8333, 0.2243], ["Si", 0.0, 0.0, 0.2243], ["Si", 0.1667, 0.3333, 0.2243], ["Si", 0.3333, 0.6667, 0.2243], ["Si", 0.3333, 0.1667, 0.2243], ["Si", 0.5, 0.5, 0.2243], ["Si", 0.6667, 0.8333, 0.2243], ["Si", 0.5, 1.0, 0.2243], ["Si", 0.6667, 0.3333, 0.2243], ["Si", 0.8333, 0.6667, 0.2243], ["Si", 0.8333, 0.1667, 0.2243], ["C", 0.1667, 0.6667, 0.2383], ["C", 0.3333, 0.0, 0.2383], ["C", 0.1667, 0.1667, 0.2383], ["C", 0.3333, 0.5, 0.2383], ["C", 0.5, 0.8333, 0.2383], ["C", 0.5, 0.3333, 0.2383], ["C", 0.6667, 0.6667, 0.2383], ["C", 0.8333, 0.0, 0.2383], ["C", 0.6667, 0.1667, 0.2383], ["C", 0.8333, 0.5, 0.2383], ["C", 0.0, 0.8333, 0.2383], ["C", 0.0, 0.3333, 0.2383], ["H", 0.1667, 0.6667, 0.2622], ["H", 0.3333, 0.0, 0.2622], ["H", 0.1667, 0.1667, 0.2622], ["H", 0.3333, 0.5, 0.2622], ["H", 0.5, 0.8333, 0.2622], ["H", 0.5, 0.3333, 0.2622], ["H", 0.6667, 0.6667, 0.2622], ["H", 0.8333, 0.0, 0.2622], ["H", 0.6667, 0.1667, 0.2622], ["H", 0.8333, 0.5, 0.2622], ["H", 0.0, 0.8333, 0.2622], ["H", 0.0, 0.3333, 0.2622], ["O", 0.2358, 0.429, 0.8356], ["O", 0.6411, 0.9696, 0.7017], ["O", 0.9412, 0.4696, 0.7546], ["Zr", 0.3664, 0.6077, 0.806], ["La", 0.5926, 0.5794, 0.8635], ["Zr", 0.7985, 0.1583, 0.868], ["O", 0.8592, 0.2775, 0.7093], ["O", 0.6639, 0.0106, 0.8362], ["Zr", 0.9739, 0.2798, 0.7456], ["O", 0.0064, 0.498, 0.6464], ["O", 0.3073, 0.2051, 0.7947], ["O", 0.4451, 0.3253, 0.8454], ["Zr", 0.8323, 0.4039, 0.7992], ["Zr", 0.4702, 0.893, 0.8742], ["O", 0.9514, 0.116, 0.8395], ["O", 0.3419, 0.6691, 0.9637], ["O", 0.4976, 0.9903, 0.6483], ["Zr", 0.6752, 0.8525, 0.7402], ["O", 0.4377, 0.6995, 0.8514], ["O", 0.3281, 0.1892, 0.9627], ["O", 0.0276, 0.7732, 0.8631], ["O", 0.042, 0.1437, 0.7863], ["O", 0.1191, 0.2395, 0.7221], ["O", 0.6573, 0.8321, 0.9634], ["Zr", 0.9721, 0.947, 0.8674], ["O", 0.0126, 0.6781, 0.6992], ["O", 0.8669, 0.2423, 0.7874], ["La", 0.1324, 0.7807, 0.9209], ["Zr", 0.145, 0.623, 0.6767], ["Zr", 0.8534, 0.5848, 0.7357], ["O", 0.3682, 0.9846, 0.9028], ["O", 0.0104, 0.003, 0.6497], ["O", 0.8302, 0.8059, 0.7136], ["O", 0.5181, 0.498, 0.6462], ["O", 0.1589, 0.3327, 0.9623], ["O", 0.8472, 0.1721, 0.9625], ["Zr", 0.5801, 0.1528, 0.9268], ["Zr", 0.7084, 0.1692, 0.6807], ["Zr", 0.3369, 0.9996, 0.6776], ["O", 0.823, 0.1602, 0.647], ["O", 0.6691, 0.6964, 0.9165], ["O", 0.9761, 0.9917, 0.9633], ["Zr", 0.8459, 0.7135, 0.8041], ["O", 0.1933, 0.5369, 0.7111], ["La", 0.138, 0.0279, 0.7581], ["O", 0.5335, 0.5704, 0.8104], ["O", 0.78, 0.5366, 0.8953], ["O", 0.0519, 0.8873, 0.8066], ["O", 0.8255, 0.6541, 0.963], ["O", 0.3283, 0.7181, 0.9032], ["O", 0.1784, 0.0709, 0.8503], ["O", 0.7375, 0.5229, 0.7753], ["Zr", 0.3819, 0.1551, 0.8739], ["O", 0.3648, 0.3541, 0.6965], ["O", 0.7796, 0.8329, 0.7785], ["O", 0.3154, 0.7703, 0.8005], ["Zr", 0.5094, 0.7949, 0.6761], ["O", 0.6569, 0.8248, 0.6463], ["O", 0.2336, 0.1554, 0.9019], ["O", 0.8445, 0.0589, 0.7469], ["O", 0.0096, 0.7634, 0.7551], ["O", 0.8774, 0.0437, 0.8934], ["Zr", 0.1696, 0.221, 0.8234], ["O", 0.8024, 0.8075, 0.8409], ["Zr", 0.8287, 0.9166, 0.931], ["O", 0.2117, 0.4733, 0.7705], ["Zr", 0.2975, 0.3082, 0.9309], ["Zr", 0.4826, 0.7043, 0.9315], ["O", 0.3373, 0.9756, 0.766], ["O", 0.5904, 0.1305, 0.8773], ["O", 0.1554, 0.6357, 0.8518], ["O", 0.3328, 0.1674, 0.6488], ["Zr", 0.8187, 0.033, 0.7987], ["Zr", 0.9522, 0.8213, 0.6793], ["O", 0.3281, 0.8225, 0.6963], ["O", 0.461, 0.6877, 0.7607], ["O", 0.841, 0.683, 0.6471], ["O", 0.1642, 0.0075, 0.6977], ["Zr", 0.1653, 0.8061, 0.8279], ["O", 0.4973, 0.501, 0.9605], ["O", 0.6149, 0.9612, 0.7766], ["O", 0.3726, 0.9757, 0.8399], ["O", 0.6071, 0.2422, 0.7977], ["O", 0.5138, 0.1705, 0.6941], ["O", 0.1723, 0.8441, 0.9654], ["O", 0.006, 0.503, 0.963], ["O", 0.5121, 0.0216, 0.9621], ["Zr", 0.9853, 0.3465, 0.9353], ["O", 0.3971, 0.5115, 0.9043], ["O", 0.1671, 0.8305, 0.6486], ["O", 0.8722, 0.3493, 0.8441], ["O", 0.4532, 0.41, 0.7564], ["O", 0.795, 0.2459, 0.9108], ["Zr", 0.4851, 0.0147, 0.7969], ["O", 0.5211, 0.6755, 0.7079], ["Zr", 0.6798, 0.5149, 0.9345], ["Zr", 0.5488, 0.3802, 0.677], ["Zr", 0.3578, 0.4943, 0.7345], ["O", 0.3269, 0.6685, 0.6474], ["O", 0.6674, 0.3366, 0.9609], ["Zr", 0.2258, 0.5274, 0.8787], ["O", 0.6997, 0.4918, 0.705], ["O", 0.0336, 0.519, 0.9003], ["O", 0.1615, 0.3226, 0.6477], ["O", 0.6015, 0.9088, 0.9082], ["O", 0.5117, 0.3033, 0.9118], ["O", 0.9884, 0.6162, 0.8093], ["O", 0.6651, 0.3176, 0.6476], ["La", 0.2085, 0.7101, 0.7515], ["Zr", 0.5131, 0.3754, 0.797], ["O", 0.9602, 0.8657, 0.9087], ["Zr", 0.922, 0.5441, 0.8645], ["Zr", 0.1723, 0.2051, 0.6807], ["O", 0.747, 0.5187, 0.8325], ["O", 0.1236, 0.3393, 0.9047]]}, "definitions": "The barrier for holes is the channel's valence edge less the insulator's, and that for electrons is the insulator's conduction edge less the channel's. By our own rule, the glass's valence edge passes over one filled level for every 20 anions, which in oxides usually puts it 0.2 to 0.7 eV under the highest, and with nitrogen can put it further. Its conduction edge passes over up to as many empty levels that are spread over fewer than ten atoms.", "run_times": ["r²SCAN and HSE06 on the channel's crystal (8 atoms): 8 s on 16 vCPUs (Intel Xeon).", "melt, quench and vibrations of the glass with PET-MAD, 6 runs (103 atoms): 1,222 to 3,414 s each on 4 vCPUs (AMD EPYC, Intel Xeon).", "r²SCAN relaxation of the glass in the DFT code, 6 runs (103 atoms): 112 to 885 s each on 16 vCPUs (AMD EPYC, Intel Xeon).", "levels of the glass in the DFT code, once with HSE06 and twice with dielectric-dependent PBE0, 6 runs (103 atoms): 249 to 346 s each on 16 vCPUs (AMD EPYC, Intel Xeon).", "melt and quench of the insulator on the channel with PET-MAD, 10 runs (283 atoms): 1,343 to 1,985 s each on 16 vCPUs (AMD EPYC).", "r²SCAN relaxation of the stack in the DFT code, 10 runs (379 atoms): 257 to 617 s each on 16 vCPUs (Intel Xeon)."]}